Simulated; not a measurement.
{"formula": "MgIn2F8", "space_group": "C2/m", "property": "dielectric response", "method": {"name": "r²SCAN perturbation theory, at 0 K", "program": "dft", "known_error": "In our tests against measurements, in r²SCAN, electronic permittivities of main-group and closed-shell compounds were typically 4% too high (65 crystals), and static ones under 20 were 4% off (85, mostly measured at room temperature)."}, "notes": ["The indices and the reflectance, at normal incidence, hold well below the gap and above the vibrations, and the polarisability is by Clausius and Mossotti's relation. A single permittivity is a mean over directions, and the single index and the reflectance follow from the mean electronic permittivity. The principal indices are listed lowest first, and the birefringence is their spread.", "Tensors have x along a and y in the plane of a and b, and a Born tensor is that of the atom at its site's listed position, with a row for each direction of the field. An element's sites are numbered in the structure's order.", "The listed frequencies are harmonic, at Γ and transverse, with each degenerate set given once. Stability away from Γ wasn't calculated.", "The remaining notes are on the crystal's structure and ground state.", "The gap of a halide in r²SCAN is typically 25 to 35% too narrow, by our tests."], "structure": {"cell": {"a": 8.786, "b": 6.647, "c": 4.844, "beta": 106.1}, "sites": [["Mg", "2a", 0, 0, 0], ["In", "4i", 0.3212, 0, 0.5779], ["F", "4i", 0.1472, 0, 0.7768], ["F", "4i", 0.4294, 0, 0.2357], ["F", "8j", 0.1439, 0.1943, 0.2746]], "relaxed_in": "r²SCAN", "starting_structure": "a calculated one from the Alexandria database"}, "values": {"static_permittivity": 6.81, "electronic_permittivity": 2.29, "ionic_permittivity": 4.52, "refractive_index": 1.51, "principal_refractive_indices": [1.485, 1.519, 1.535], "birefringence": 0.049, "reflectance_below_the_gap": 0.042, "electronic_polarisability_Å3_per_formula_unit": 9.75, "static_permittivity_tensor": [[5.61, 0, 0.72], [0, 8.35, 0], [0.72, 0, 6.47]], "electronic_permittivity_tensor": [[2.35, 0, -0.01], [0, 2.31, 0], [-0.01, 0, 2.21]], "born_charges_e": [{"site": "Mg", "mean": 2.2, "tensor": [[2.29, 0, 0.02], [0, 1.99, 0], [0.09, 0, 2.32]]}, {"site": "In", "mean": 3.23, "tensor": [[3.37, 0, -0.04], [0, 3.42, 0], [-0.06, 0, 2.89]]}, {"site": "F1", "mean": -1.03, "tensor": [[-1.34, 0, 0.32], [0, -0.77, 0], [0.36, 0, -0.99]]}, {"site": "F2", "mean": -1.07, "tensor": [[-1.41, 0, 0.13], [0, -0.7, 0], [0.09, 0, -1.1]]}, {"site": "F3", "mean": -1.11, "tensor": [[-0.88, 0.1, -0.21], [0.07, -1.47, -0.08], [-0.22, -0.07, -0.98]]}], "infrared_active_frequencies_cm-1": [104, 163, 169, 232, 239, 261, 270, 312, 318, 339, 362, 401, 406, 487, 621], "permittivity_that_each_adds": [0.15, 0.88, 1.41, 0.45, 0.0, 0.2, 0.0, 0.01, 0.46, 0.13, 0.1, 0.43, 0.07, 0.08, 0.14], "other_optical_frequencies_cm-1": [94, 100, 115, 137, 206, 209, 244, 248, 292, 310, 406, 426, 430, 462, 596], "highest_polar_longitudinal_frequency_cm-1": 691}, "ground_state": {"method": "r²SCAN", "program": "dft", "energy_above_hull_meV_per_atom": 22, "magnetic_order": "none"}, "notes_on_the_results": {"notes": ["Of the 4.52 that the ions add to the mean permittivity, 1.41 comes from the vibration at 169 cm⁻¹ (kinetic energy 77% F and 21% In), 0.88 from that at 163 cm⁻¹ (84% F and 15% In) and 0.46 from that at 318 cm⁻¹ (81% F and 19% In). The lowest vibration that adds 0.1 or more is at 104 cm⁻¹ (95% F), and adds 0.15. The polar vibrations' mean frequency, weighted by what each adds and taken over inverse squares, is 196 cm⁻¹.", "The lowest optical vibration's kinetic energy is 99% F, and the highest one's 77% F and 21% Mg.", "The structure's symmetry forbids piezoelectricity."]}, "run_times": {"this_property": ["r²SCAN DFPT Γ-point phonons, permittivity and Born charges with their ground state (11 atoms, 64 k-points, further k-points of its own for the field's response): 23 s on 16 vCPUs (Intel Xeon)."]}}